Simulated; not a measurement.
{"material": "amorphous Sb₄₄Se₅₆", "family": "infrared chalcogenide glasses", "design": {"base": "Sb", "second": "Se", "second_percent": 56, "third": null, "third_percent": 0, "fourth": null, "fourth_percent": 0}, "nominal_atomic_percent": {"Sb": 44.0, "Se": 56.0}, "method": "One cell of this glass, which learned potentials quenched from the melt and DFT then relaxed. One cell's values scatter about the glass's. The melts were cooled under a load, which was chosen to bring six trial glasses near their measured densities. So fast a quench leaves more disorder than a real glass has, and the composition may really crystallise or unmix. VASP then calculated the cells in r²SCAN+rVV10 at one k-point, without spin. A cell counts as relaxed if no force is over 0.15 eV/Å. A learned potential proposes how the ions follow a strain or a field, and directions in which it slides are pinned. That can leave one cell's modulus a fifth too high. The moduli are Voigt's averages, an upper bound. Neighbours are counted within 0.4 Å of the sum of their covalent radii but not across four-membered rings, and their means are over the atoms. The mean bond length averages each kind of bond's median. The formation energy is from the elements' crystals and molecules, whose runs had their own cutoff and k-meshes, with no correction. The electrons' responses are plain r²SCAN's. The spectrum is of independent electrons on a finer mesh, with the empty bands raised by HSE06's shift. Tauc's line is fitted where α is 100,000 to 400,000 per cm. The index is at 1550 nm, from that spectrum alone. The index leaves out the defects' absorption, below the Tauc gap or under 0.25 eV in r²SCAN. A nearly gapless cell's index can be a fifth from the others'.", "check_against_measurements": {"summary": "Against measurements on chalcogenide films and glasses, this method's mean error, and its root-mean-square error in a change, were: density 3% low and 4% (32 cases, and 1 with no value); Young's modulus 14% low and 20% (32 cases); index 7% high and 11% (18 cases); dielectric constant κ 4% high and 24% (8 cases, and 2 with no value); Tauc gap 22% low and 29% (27 cases). Over amorphous materials of all sorts, they were 1% high and 2% for 50 bond lengths, and 1% high and 13% for 53 coordination numbers. Between like materials the Tauc gap did no better than predicting no change. There were too few cases to judge dielectric constant κ. No formation energy or thermal conductivity was compared.", "properties": {"density": {"bar": "met", "least_change_taken_as_resolved": "10%"}, "Young's modulus": {"bar": "missed, with an error in a change of 20%, against a bar of 13% and 44% for predicting no change", "least_change_taken_as_resolved": "22%"}, "refractive index": {"bar": "missed, with an error in a change of 11%, against a bar of 3.5% and 22% for predicting no change", "least_change_taken_as_resolved": "13%"}, "mean bond length": {"bar": "missed, with an error in a change of 2.7% among films, against a bar of 2% and 22% for predicting no change", "least_change_taken_as_resolved": "4%"}, "mean coordination number": {"bar": "missed, with an error in a change of 13% (15% among films), against a bar of 10% and 69% for predicting no change", "least_change_taken_as_resolved": "17%"}}, "failed": {"Tauc gap, between like materials": "an error in a change of 29%, against a bar of 9% and 24% for predicting no change"}}, "atoms_in_the_cell": {"Sb": 44, "Se": 56}, "density_g_per_cm3": 5.275, "youngs_modulus_gpa": 19.883, "mean_coordination": 2.52, "mean_bond_length_angstrom": 2.667, "formation_energy_ev_per_atom": -0.168, "bulk_modulus_gpa": 16.327, "shear_modulus_gpa": 7.665, "failures": [], "structure_from_the_learned_potential": {"cubic_cell_side_angstrom": 14.432, "positions_angstrom": {"Sb": [[11.31, 4.149, 12.93], [8.94, 3.765, 2.052], [10.682, 4.052, 10.166], [2.422, 7.098, 10.174], [6.548, 10.908, 1.998], [8.621, 7.477, 3.293], [10.455, 10.228, 1.804], [7.545, 1.459, 8.444], [11.739, 0.308, 12.115], [0.429, 5.273, 2.488], [14.321, 7.863, 5.047], [8.848, 11.91, 12.452], [13.548, 10.761, 13.757], [13.71, 12.689, 2.9], [9.593, 6.999, 14.211], [3.456, 3.195, 4.042], [8.447, 4.881, 7.492], [12.615, 7.751, 11.414], [4.576, 0.827, 12.986], [7.858, 10.026, 5.847], [14.014, 5.222, 8.297], [2.21, 2.483, 0.813], [5.706, 7.592, 13.046], [11.34, 1.457, 1.057], [4.849, 11.086, 12.747], [3.596, 8.434, 6.356], [0.903, 1.268, 9.837], [1.768, 7.527, 14.12], [4.577, 4.246, 0.718], [11.959, 12.362, 9.474], [6.955, 12.001, 8.985], [5.988, 6.456, 6.866], [4.202, 3.278, 7.951], [2.976, 10.903, 9.269], [10.812, 0.344, 4.857], [0.141, 11.227, 6.86], [10.675, 2.659, 6.646], [0.686, 0.378, 5.955], [2.272, 8.975, 3.777], [13.307, 2.455, 7.898], [6.089, 0.031, 4.334], [2.436, 12.516, 1.103], [11.907, 4.829, 5.161], [9.638, 9.247, 9.428]], "Se": [[2.704, 6.689, 2.538], [0.457, 5.169, 14.334], [7.566, 10.096, 10.98], [11.034, 10.725, 11.379], [4.405, 9.133, 0.261], [12.61, 8.274, 14.009], [8.728, 9.506, 14.389], [6.344, 12.637, 14.31], [8.818, 11.856, 3.004], [9.923, 8.597, 5.217], [0.901, 8.676, 11.708], [0.283, 13.927, 0.807], [4.664, 12.68, 10.224], [11.27, 1.446, 9.786], [3.56, 6.052, 12.761], [13.026, 0.921, 3.655], [13.391, 10.29, 9.002], [11.599, 3.862, 2.012], [4.118, 10.949, 6.919], [6.001, 2.921, 13.454], [6.88, 3.065, 6.461], [8.276, 13.664, 10.532], [9.156, 1.232, 2.876], [13.026, 13.383, 6.787], [5.302, 1.531, 9.707], [8.848, 5.139, 4.402], [9.462, 2.306, 13.815], [9.802, 6.876, 11.651], [13.009, 10.094, 5.14], [1.483, 12.818, 4.351], [2.074, 14.135, 8.152], [5.051, 12.108, 3.772], [13.151, 2.219, 13.211], [1.442, 8.275, 7.831], [0.465, 10.361, 1.516], [3.97, 0.486, 1.153], [13.198, 7.233, 2.758], [9.682, 11.229, 7.759], [13.521, 5.354, 11.281], [2.311, 2.079, 12.669], [3.468, 5.066, 5.787], [7.116, 6.105, 0.254], [3.954, 1.047, 5.498], [4.322, 8.858, 10.254], [8.069, 3.954, 9.979], [7.175, 8.621, 7.992], [0.026, 4.141, 5.774], [11.796, 6.352, 7.323], [6.332, 8.398, 4.055], [4.999, 5.547, 9.113], [2.002, 3.619, 9.427], [5.773, 3.423, 2.939], [7.315, 13.793, 6.556], [2.541, 12.256, 12.947], [13.741, 13.338, 11.281], [11.516, 12.126, 0.395]]}}, "structure_relaxed_by_dft": {"cubic_cell_side_angstrom": 14.547, "positions_angstrom": {"Sb": [[11.639, 4.221, 13.01], [8.951, 3.36, 1.588], [11.026, 3.929, 10.214], [2.512, 7.381, 10.111], [6.779, 10.812, 2.031], [8.739, 7.036, 3.257], [10.67, 10.234, 1.626], [7.688, 1.993, 9.281], [11.958, 0.407, 12.458], [0.291, 5.49, 2.514], [14.106, 8.32, 4.969], [8.856, 11.79, 12.116], [13.603, 10.926, 13.61], [13.887, 12.567, 2.631], [9.766, 7.088, 14.21], [3.233, 2.088, 4.197], [8.392, 4.974, 7.014], [12.761, 7.91, 11.31], [4.93, 0.803, 13.555], [7.999, 9.816, 5.612], [14.284, 5.388, 8.066], [2.209, 2.458, 0.89], [5.859, 7.629, 12.849], [11.716, 1.442, 1.454], [5.21, 11.415, 12.928], [3.449, 8.897, 6.394], [0.875, 1.411, 10.433], [1.966, 7.575, 14.044], [4.526, 4.308, 1.271], [11.811, 12.532, 9.31], [6.845, 12.066, 8.578], [5.91, 6.407, 6.679], [4.124, 3.143, 8.604], [2.953, 11.324, 9.463], [11.274, 0.159, 5.205], [14.526, 11.711, 6.53], [10.974, 2.482, 6.995], [0.782, 1.632, 6.455], [2.087, 9.27, 3.799], [13.512, 2.626, 8.428], [6.355, 14.163, 4.519], [2.471, 12.517, 1.096], [11.531, 4.933, 5.465], [9.58, 9.122, 9.293]], "Se": [[2.493, 6.663, 3.268], [0.617, 5.376, 14.394], [7.565, 9.931, 10.824], [11.054, 10.652, 11.154], [4.746, 9.318, 14.525], [12.739, 8.414, 13.912], [8.84, 9.527, 14.452], [6.462, 12.817, 0.248], [9.076, 11.7, 3.072], [9.978, 8.144, 5.261], [1.018, 8.81, 11.865], [0.362, 13.927, 0.531], [4.789, 13.077, 10.015], [10.744, 1.278, 10.333], [3.732, 6.074, 12.759], [13.213, 0.795, 3.584], [13.492, 10.662, 8.785], [11.53, 3.941, 2.187], [3.768, 11.416, 6.984], [6.234, 2.897, 14.429], [6.827, 2.895, 6.903], [8.343, 13.498, 10.199], [9.37, 0.934, 2.554], [13.141, 13.92, 6.995], [5.55, 2.208, 10.725], [8.206, 4.721, 4.247], [9.733, 2.527, 13.698], [10.097, 6.963, 11.656], [12.756, 10.583, 4.941], [1.495, 12.671, 4.02], [2.04, 0.293, 8.357], [5.358, 11.793, 4.013], [13.571, 2.402, 12.954], [1.373, 8.575, 7.928], [0.45, 10.391, 1.232], [3.875, 0.451, 1.466], [13.155, 7.462, 2.706], [9.668, 11.06, 7.611], [13.798, 5.594, 10.99], [2.846, 2.26, 12.944], [2.529, 3.666, 6.177], [7.309, 6.15, 14.477], [4.268, 0.358, 5.84], [4.366, 9.208, 10.233], [8.427, 4.418, 10.036], [6.92, 8.597, 7.741], [14.084, 4.515, 5.388], [11.883, 6.318, 7.724], [6.509, 8.221, 3.814], [4.955, 5.664, 9.017], [1.972, 3.81, 9.998], [5.287, 3.506, 3.64], [7.74, 13.82, 6.66], [2.867, 12.48, 12.979], [13.646, 13.489, 11.085], [11.539, 12.201, 0.175]]}}, "run_times": ["melt and quench on a learned NEP in LAMMPS, and an anneal on PET-MAD-S 1.6, 6 runs (100 atoms): 1,279 to 1,336 s each on 4 vCPUs (Intel Xeon).", "r²SCAN+rVV10 relaxation in VASP, 6 runs (100 atoms): 529 to 1,456 s each on 16 vCPUs (AMD EPYC, Intel Xeon).", "r²SCAN response to a field in VASP, 4 runs (100 atoms): 1,819 to 2,669 s each on 16 vCPUs (AMD EPYC, Intel Xeon).", "r²SCAN+rVV10 force constants in VASP, 4 runs (100 atoms): 430 to 772 s each on 16 vCPUs (AMD EPYC, Intel Xeon).", "r²SCAN+rVV10 elastic constants in VASP, 6 runs (100 atoms): 702 to 1,080 s each on 16 vCPUs (AMD EPYC, Intel Xeon).", "HSE06 levels in VASP, 4 runs (100 atoms): 176 to 412 s each on 16 vCPUs (AMD EPYC, Intel Xeon).", "r²SCAN optical spectrum in VASP, 4 runs (100 atoms): 327 to 624 s each on 16 vCPUs (AMD EPYC, Intel Xeon)."]}